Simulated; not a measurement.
{"formula": "CmBN2", "space_group": "R-3c", "property": "band gap", "method": {"name": "HSE06, without phonons or spin–orbit coupling, but for the values that name the coupling", "program": "dft", "known_error": "We have no test on such magnets, and in our tests on four magnetic dioxides of actinides HSE06 missed the measured gap by 0.3 eV on average."}, "notes": ["Whether the gap is direct is judged in the zone of the magnetic cell, which is twice as large as the crystal's primitive cell and folds its bands.", "That is with the moments along c, and is only an estimate, since a magnet's band edges may be other states in the two methods.", "The remaining notes are on the crystal's structure and ground state.", "Nearly all the compounds of Cm from which the hull is built are copies of like elements' compounds, so a missing competing phase is likelier than usual.", "r²SCAN can choose the wrong magnetic order, or give one to a crystal that really has none."], "caution": "The crystal's structure or ground state is in some doubt; see the notes after the results.", "structure": {"cell": {"a": 12.05, "c": 6.826}, "sites": [["Cm", "18e", 0.4538, 0, 0.25], ["B", "18e", 0.1199, 0, 0.25], ["N", "18e", 0.2419, 0, 0.25], ["N", "18e", 0.8771, 0, 0.25]], "relaxed_in": "r²SCAN", "starting_structure": "a guess, made by putting other elements into another crystal's structure, with its cell estimated from like compounds, by learned potentials and a fit to DFT's volumes"}, "values": {"band_gap_eV": 3.4, "gap_type": "direct", "least_direct_gap_eV": 3.4, "band_gap_with_spin_orbit_eV": 3.17}, "ground_state": {"method": "r²SCAN", "program": "dft", "energy_above_hull_meV_per_atom": 0, "band_gap_eV": 2.61, "band_gap_with_spin_orbit_eV": 2.38, "magnetic_order": "antiferromagnetic"}, "notes_on_the_results": {"notes": ["The gap with spin–orbit coupling is HSE06's, less the 0.23 eV that the coupling takes from the gap in r²SCAN on this structure.", "The remaining notes are on the crystal's structure and ground state.", "The ground state's band edges weren't searched for again with spin–orbit coupling, so its gap with that may be too wide."]}, "run_times": {"this_property": ["HSE06 single point with band energies (48 atoms, 3×3×3 k-mesh, bands at 4 k-points, spin-polarised): 10 min on 32 vCPUs (Intel Xeon)."]}}